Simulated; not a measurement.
{"series": "Selective deposition: a molecule's loss from a layer of AcOH [acetic acid] on amorphous HfO₂ with 6.7 OH per nm², by each co-reactant", "what_changes": "the co-reactant", "about": "These values are gathered from the members' own records, and the series may have further members that aren't given here. A pair of members is compared in the methods that have both. The methods disagree on it if two put it in opposite orders, each by more than any stated margin, and it's otherwise too close to tell if one is within that margin. Signs are counted likewise. A percentage is null where the mean size is within the margin. Agreement between methods doesn't show that they're right.", "quantities": [{"quantity": "the energy of the fastest reaction's top, from the reactants, in eV", "methods_and_checks": ["Each member is the first loss from one small, full layer, of a molecule from its better-held half (or of the nearest pairs, for a disulfide). A molecule's going back as it came is left out of the losses by heat. Which sorts were searched depends on what lies near those molecules, such as a proton of the face's, so a difference between members may be their packings' doing. A lower path, or another reaction altogether, may exist. Plane-wave PAW DFT on slabs in the DFT code. Learned potentials proposed the structures, r²SCAN+rVV10 converged them, and any other method is a single point on those. Energies have no zero-point terms. The fastest of the searched reactions is taken for each member, by transition-state theory at 250 °C and 10 Pa, so its sort can change along the series. No rate can exceed the gas's collisions with a site. A star marks what is bound to the surface, and an amorphous face is one small patch, whose sites may not be typical. A product can fall back until its by-product leaves, or until a further step uses it up, which is assumed to take a second. An H atom that splits off an arriving molecule on a metal is assumed not to return. This method's transition states missed our check against measurements: r²SCAN+rVV10 put 18 of 19, mostly of small molecules on silicon and metals, lower against the gas than experiments do, and was off by 0.38 eV on average (76% of their mean size, or 3.7 decades in a rate at 250 °C), and rev-vdW-DF2 by 0.30 eV (59%). A second check judged r²SCAN+rVV10's mean errors by pass marks that we fixed beforehand. Its measurements are mostly of small molecules, and its desorptions mostly of weakly bound ones, near 200 K. The 55 free-energy barriers to desorption from metals were 22% off, mostly too high, which passes, but is no better than guessing one value for all (rev-vdW-DF2 was 30% off, mostly too low, and misses). Without Au and Ag r²SCAN+rVV10's error is 32%, which would miss. The 31 on bare oxides and graphite were 18% off, which passes (rev-vdW-DF2 was 29% off, and misses). The 20 prefactors of desorption were 1.5 decades off, mostly too high, which only just passes, but is no better than guessing one value for all. The 16 free-energy barriers to a first reaction on metals were 26% off, mostly too low, which misses (rev-vdW-DF2 was 26% off, mostly too low, and misses). The 14 free-energy barriers to a layer's decomposition on metals were 51% off, mostly too high, which misses, and is no better than guessing one value for all (rev-vdW-DF2 was 50% off, and misses). The worst was four times too high, in a perfect layer that left its fragments no free site, and 3 more layers gave no value. The 10 chances that a precursor reacts at a collision were 4.2 decades off, too high in 8, which misses, and is no better than guessing one value for all (rev-vdW-DF2 was 4.0 decades off, too high in 8, and misses). About half of those references are our estimates from the dose that saturates a face, whereas the calculation is for its best site. The 12 chances that H₂ or CH₄ reacts at a collision with a metal were 1.6 decades off, too high in 12, which passes (rev-vdW-DF2 was 1.0 decades off, too high in 10, and passes). The 43 full layers' densities were 27% off, which misses. On metals the outcome was right for 42 of 43 molecules that react on heating, and 18 of 27 that leave whole, which misses. Another 5 of its slowest cases hadn't ended. No rate was checked for a precursor of Mo, Ru or Hf, on a native oxide, or for any precursor on a layer. These are calculated steps on ideal slabs, and no forecast of whether or where a film grows, even where the methods agree. A rule that we built on such steps called 22 of 50 published cases of selective deposition rightly (44%), where always saying “no selectivity” gets 25."], "members": [{"member": "H₂ [hydrogen]", "note": "C₂H₃O₂* + H₂ → AcOH + H*. Its top is the highest structure on the lowest way through all that DFT's search calculated, and may be no true saddle. Its top has no imaginary vibration among the atoms that were moved, so it's very flat, or needs more of the face to move. Where a top has no imaginary vibration, its softest one is taken as the reaction's. In r²SCAN+rVV10 its products lie 0.57 eV above that top, which can matter more to its rate. The layer is crowded, in that its weakest molecule gains 0.8 eV less than a lone one in r²SCAN+rVV10. Any one molecule's loss can relieve that, so a fast loss may only thin the layer. Some states of C₂H₃O₂* + H₂ → AcOH + H* were found at another of the layer's molecules than its first path, so the atoms that are listed for those may be a bystander's.", "r²SCAN+rVV10": 2.0, "rev-vdW-DF2": 1.91, "optB88-vdW": 1.95, "HSE06-D3(BJ)": 1.83, "ωB97M-V": 2.1}, {"member": "H₂O [water]", "note": "C₂H₃O₂* + H₂O → AcOH + OH*. Another proposed path, which might be lower, came to nothing in DFT. Its top has no imaginary vibration among the atoms that were moved, so it's very flat, or needs more of the face to move. Where a top has no imaginary vibration, its softest one is taken as the reaction's. In r²SCAN+rVV10 its products lie 0.35 eV above that top, which can matter more to its rate. The layer is crowded, in that its weakest molecule gains 0.8 eV less than a lone one in r²SCAN+rVV10. Any one molecule's loss can relieve that, so a fast loss may only thin the layer. ", "r²SCAN+rVV10": 0.53, "rev-vdW-DF2": 0.6, "optB88-vdW": 0.54, "HSE06-D3(BJ)": 0.61, "ωB97M-V": 0.56}], "agreement": {"margin": 0.03, "all methods": {"on_each_member's_sign": {"agree": 2, "disagree": 0}, "on_each_pair's_order": {"agree": 1, "disagree": 0}}, "rev-vdW-DF2 against r²SCAN+rVV10": {"on_each_member's_sign": {"agree": 2, "disagree": 0}, "on_each_pair's_order": {"agree": 1, "disagree": 0}, "mean_difference": -0.01, "mean_absolute_difference_as_percent_of_the_mean_size": 6.3, "mean_absolute_difference_in_changes_between_members_as_percent_of_their_mean_size": 10.9}, "optB88-vdW against r²SCAN+rVV10": {"on_each_member's_sign": {"agree": 2, "disagree": 0}, "on_each_pair's_order": {"agree": 1, "disagree": 0}, "mean_difference": -0.02, "mean_absolute_difference_as_percent_of_the_mean_size": 2.4, "mean_absolute_difference_in_changes_between_members_as_percent_of_their_mean_size": 4.1}, "HSE06-D3(BJ) against r²SCAN+rVV10": {"on_each_member's_sign": {"agree": 2, "disagree": 0}, "on_each_pair's_order": {"agree": 1, "disagree": 0}, "mean_difference": -0.045, "mean_absolute_difference_as_percent_of_the_mean_size": 9.9, "mean_absolute_difference_in_changes_between_members_as_percent_of_their_mean_size": 17.0}, "ωB97M-V against r²SCAN+rVV10": {"on_each_member's_sign": {"agree": 2, "disagree": 0}, "on_each_pair's_order": {"agree": 1, "disagree": 0}, "mean_difference": 0.065, "mean_absolute_difference_as_percent_of_the_mean_size": 5.1, "mean_absolute_difference_in_changes_between_members_as_percent_of_their_mean_size": 4.8}}}, {"quantity": "the fastest reaction's barrier from the bound molecule, in eV", "methods_and_checks": ["Each member is the first loss from one small, full layer, of a molecule from its better-held half (or of the nearest pairs, for a disulfide). A molecule's going back as it came is left out of the losses by heat. Which sorts were searched depends on what lies near those molecules, such as a proton of the face's, so a difference between members may be their packings' doing. A lower path, or another reaction altogether, may exist. Plane-wave PAW DFT on slabs in the DFT code. Learned potentials proposed the structures, r²SCAN+rVV10 converged them, and any other method is a single point on those. Energies have no zero-point terms. The fastest of the searched reactions is taken for each member, by transition-state theory at 250 °C and 10 Pa, so its sort can change along the series. No rate can exceed the gas's collisions with a site. A star marks what is bound to the surface, and an amorphous face is one small patch, whose sites may not be typical. A product can fall back until its by-product leaves, or until a further step uses it up, which is assumed to take a second. An H atom that splits off an arriving molecule on a metal is assumed not to return. This method's transition states missed our check against measurements: r²SCAN+rVV10 put 18 of 19, mostly of small molecules on silicon and metals, lower against the gas than experiments do, and was off by 0.38 eV on average (76% of their mean size, or 3.7 decades in a rate at 250 °C), and rev-vdW-DF2 by 0.30 eV (59%). A second check judged r²SCAN+rVV10's mean errors by pass marks that we fixed beforehand. Its measurements are mostly of small molecules, and its desorptions mostly of weakly bound ones, near 200 K. The 55 free-energy barriers to desorption from metals were 22% off, mostly too high, which passes, but is no better than guessing one value for all (rev-vdW-DF2 was 30% off, mostly too low, and misses). Without Au and Ag r²SCAN+rVV10's error is 32%, which would miss. The 31 on bare oxides and graphite were 18% off, which passes (rev-vdW-DF2 was 29% off, and misses). The 20 prefactors of desorption were 1.5 decades off, mostly too high, which only just passes, but is no better than guessing one value for all. The 16 free-energy barriers to a first reaction on metals were 26% off, mostly too low, which misses (rev-vdW-DF2 was 26% off, mostly too low, and misses). The 14 free-energy barriers to a layer's decomposition on metals were 51% off, mostly too high, which misses, and is no better than guessing one value for all (rev-vdW-DF2 was 50% off, and misses). The worst was four times too high, in a perfect layer that left its fragments no free site, and 3 more layers gave no value. The 10 chances that a precursor reacts at a collision were 4.2 decades off, too high in 8, which misses, and is no better than guessing one value for all (rev-vdW-DF2 was 4.0 decades off, too high in 8, and misses). About half of those references are our estimates from the dose that saturates a face, whereas the calculation is for its best site. The 12 chances that H₂ or CH₄ reacts at a collision with a metal were 1.6 decades off, too high in 12, which passes (rev-vdW-DF2 was 1.0 decades off, too high in 10, and passes). The 43 full layers' densities were 27% off, which misses. On metals the outcome was right for 42 of 43 molecules that react on heating, and 18 of 27 that leave whole, which misses. Another 5 of its slowest cases hadn't ended. No rate was checked for a precursor of Mo, Ru or Hf, on a native oxide, or for any precursor on a layer. These are calculated steps on ideal slabs, and no forecast of whether or where a film grows, even where the methods agree. A rule that we built on such steps called 22 of 50 published cases of selective deposition rightly (44%), where always saying “no selectivity” gets 25."], "members": [{"member": "H₂ [hydrogen]", "note": "C₂H₃O₂* + H₂ → AcOH + H*. Its top is the highest structure on the lowest way through all that DFT's search calculated, and may be no true saddle. Its top has no imaginary vibration among the atoms that were moved, so it's very flat, or needs more of the face to move. Where a top has no imaginary vibration, its softest one is taken as the reaction's. In r²SCAN+rVV10 its products lie 0.57 eV above that top, which can matter more to its rate. The layer is crowded, in that its weakest molecule gains 0.8 eV less than a lone one in r²SCAN+rVV10. Any one molecule's loss can relieve that, so a fast loss may only thin the layer. Some states of C₂H₃O₂* + H₂ → AcOH + H* were found at another of the layer's molecules than its first path, so the atoms that are listed for those may be a bystander's.", "r²SCAN+rVV10": 2.09, "rev-vdW-DF2": 2.01, "optB88-vdW": 2.08, "HSE06-D3(BJ)": 1.94, "ωB97M-V": 2.21}, {"member": "H₂O [water]", "note": "C₂H₃O₂* + H₂O → AcOH + OH*. Another proposed path, which might be lower, came to nothing in DFT. Its top has no imaginary vibration among the atoms that were moved, so it's very flat, or needs more of the face to move. Where a top has no imaginary vibration, its softest one is taken as the reaction's. In r²SCAN+rVV10 its products lie 0.35 eV above that top, which can matter more to its rate. The layer is crowded, in that its weakest molecule gains 0.8 eV less than a lone one in r²SCAN+rVV10. Any one molecule's loss can relieve that, so a fast loss may only thin the layer. ", "r²SCAN+rVV10": 1.17, "rev-vdW-DF2": 1.16, "optB88-vdW": 1.15, "HSE06-D3(BJ)": 1.2, "ωB97M-V": 1.16}], "agreement": {"margin": 0.03, "all methods": {"on_each_member's_sign": {"agree": 2, "disagree": 0}, "on_each_pair's_order": {"agree": 1, "disagree": 0}}, "rev-vdW-DF2 against r²SCAN+rVV10": {"on_each_member's_sign": {"agree": 2, "disagree": 0}, "on_each_pair's_order": {"agree": 1, "disagree": 0}, "mean_difference": -0.045, "mean_absolute_difference_as_percent_of_the_mean_size": 2.8, "mean_absolute_difference_in_changes_between_members_as_percent_of_their_mean_size": 7.6}, "optB88-vdW against r²SCAN+rVV10": {"on_each_member's_sign": {"agree": 2, "disagree": 0}, "on_each_pair's_order": {"agree": 1, "disagree": 0}, "mean_difference": -0.015, "mean_absolute_difference_as_percent_of_the_mean_size": 0.9, "mean_absolute_difference_in_changes_between_members_as_percent_of_their_mean_size": 1.1}, "HSE06-D3(BJ) against r²SCAN+rVV10": {"on_each_member's_sign": {"agree": 2, "disagree": 0}, "on_each_pair's_order": {"agree": 1, "disagree": 0}, "mean_difference": -0.06, "mean_absolute_difference_as_percent_of_the_mean_size": 5.5, "mean_absolute_difference_in_changes_between_members_as_percent_of_their_mean_size": 19.6}, "ωB97M-V against r²SCAN+rVV10": {"on_each_member's_sign": {"agree": 2, "disagree": 0}, "on_each_pair's_order": {"agree": 1, "disagree": 0}, "mean_difference": 0.055, "mean_absolute_difference_as_percent_of_the_mean_size": 4.0, "mean_absolute_difference_in_changes_between_members_as_percent_of_their_mean_size": 14.1}}}, {"quantity": "the fastest reaction's effective free-energy barrier G at 250 °C and 10 Pa, in eV, such that its rate for a site is (kT/h) exp(−G/kT)", "methods_and_checks": ["Each member is the first loss from one small, full layer, of a molecule from its better-held half (or of the nearest pairs, for a disulfide). A molecule's going back as it came is left out of the losses by heat. Which sorts were searched depends on what lies near those molecules, such as a proton of the face's, so a difference between members may be their packings' doing. A lower path, or another reaction altogether, may exist. Plane-wave PAW DFT on slabs in the DFT code. Learned potentials proposed the structures, r²SCAN+rVV10 converged them, and any other method is a single point on those. Energies have no zero-point terms. The fastest of the searched reactions is taken for each member, by transition-state theory at 250 °C and 10 Pa, so its sort can change along the series. No rate can exceed the gas's collisions with a site. A star marks what is bound to the surface, and an amorphous face is one small patch, whose sites may not be typical. A product can fall back until its by-product leaves, or until a further step uses it up, which is assumed to take a second. An H atom that splits off an arriving molecule on a metal is assumed not to return. This method's transition states missed our check against measurements: r²SCAN+rVV10 put 18 of 19, mostly of small molecules on silicon and metals, lower against the gas than experiments do, and was off by 0.38 eV on average (76% of their mean size, or 3.7 decades in a rate at 250 °C), and rev-vdW-DF2 by 0.30 eV (59%). A second check judged r²SCAN+rVV10's mean errors by pass marks that we fixed beforehand. Its measurements are mostly of small molecules, and its desorptions mostly of weakly bound ones, near 200 K. The 55 free-energy barriers to desorption from metals were 22% off, mostly too high, which passes, but is no better than guessing one value for all (rev-vdW-DF2 was 30% off, mostly too low, and misses). Without Au and Ag r²SCAN+rVV10's error is 32%, which would miss. The 31 on bare oxides and graphite were 18% off, which passes (rev-vdW-DF2 was 29% off, and misses). The 20 prefactors of desorption were 1.5 decades off, mostly too high, which only just passes, but is no better than guessing one value for all. The 16 free-energy barriers to a first reaction on metals were 26% off, mostly too low, which misses (rev-vdW-DF2 was 26% off, mostly too low, and misses). The 14 free-energy barriers to a layer's decomposition on metals were 51% off, mostly too high, which misses, and is no better than guessing one value for all (rev-vdW-DF2 was 50% off, and misses). The worst was four times too high, in a perfect layer that left its fragments no free site, and 3 more layers gave no value. The 10 chances that a precursor reacts at a collision were 4.2 decades off, too high in 8, which misses, and is no better than guessing one value for all (rev-vdW-DF2 was 4.0 decades off, too high in 8, and misses). About half of those references are our estimates from the dose that saturates a face, whereas the calculation is for its best site. The 12 chances that H₂ or CH₄ reacts at a collision with a metal were 1.6 decades off, too high in 12, which passes (rev-vdW-DF2 was 1.0 decades off, too high in 10, and passes). The 43 full layers' densities were 27% off, which misses. On metals the outcome was right for 42 of 43 molecules that react on heating, and 18 of 27 that leave whole, which misses. Another 5 of its slowest cases hadn't ended. No rate was checked for a precursor of Mo, Ru or Hf, on a native oxide, or for any precursor on a layer. These are calculated steps on ideal slabs, and no forecast of whether or where a film grows, even where the methods agree. A rule that we built on such steps called 22 of 50 published cases of selective deposition rightly (44%), where always saying “no selectivity” gets 25."], "members": [{"member": "H₂ [hydrogen]", "note": "C₂H₃O₂* + H₂ → AcOH + H*. Its top is the highest structure on the lowest way through all that DFT's search calculated, and may be no true saddle. Its top has no imaginary vibration among the atoms that were moved, so it's very flat, or needs more of the face to move. Where a top has no imaginary vibration, its softest one is taken as the reaction's. In r²SCAN+rVV10 its products lie 0.57 eV above that top, which can matter more to its rate. In r²SCAN+rVV10 that rate is 10^-17.4 s⁻¹. The layer is crowded, in that its weakest molecule gains 0.8 eV less than a lone one in r²SCAN+rVV10. Any one molecule's loss can relieve that, so a fast loss may only thin the layer. Some states of C₂H₃O₂* + H₂ → AcOH + H* were found at another of the layer's molecules than its first path, so the atoms that are listed for those may be a bystander's.", "r²SCAN+rVV10": 3.16, "rev-vdW-DF2": 3.04, "optB88-vdW": 3.12, "HSE06-D3(BJ)": 2.96, "ωB97M-V": 3.24}, {"member": "H₂O [water]", "note": "C₂H₃O₂* + H₂O → AcOH + OH*. Another proposed path, which might be lower, came to nothing in DFT. Its top has no imaginary vibration among the atoms that were moved, so it's very flat, or needs more of the face to move. Where a top has no imaginary vibration, its softest one is taken as the reaction's. In r²SCAN+rVV10 its products lie 0.35 eV above that top, which can matter more to its rate. In r²SCAN+rVV10 that rate is 10^-5.2 s⁻¹. The layer is crowded, in that its weakest molecule gains 0.8 eV less than a lone one in r²SCAN+rVV10. Any one molecule's loss can relieve that, so a fast loss may only thin the layer. ", "r²SCAN+rVV10": 1.89, "rev-vdW-DF2": 1.96, "optB88-vdW": 1.9, "HSE06-D3(BJ)": 1.97, "ωB97M-V": 1.93}], "agreement": {"margin": 0.05, "all methods": {"on_each_member's_sign": {"agree": 2, "disagree": 0}, "on_each_pair's_order": {"agree": 1, "disagree": 0}}, "rev-vdW-DF2 against r²SCAN+rVV10": {"on_each_member's_sign": {"agree": 2, "disagree": 0}, "on_each_pair's_order": {"agree": 1, "disagree": 0}, "mean_difference": -0.025, "mean_absolute_difference_as_percent_of_the_mean_size": 3.8, "mean_absolute_difference_in_changes_between_members_as_percent_of_their_mean_size": 15.0}, "optB88-vdW against r²SCAN+rVV10": {"on_each_member's_sign": {"agree": 2, "disagree": 0}, "on_each_pair's_order": {"agree": 1, "disagree": 0}, "mean_difference": -0.015, "mean_absolute_difference_as_percent_of_the_mean_size": 1.0, "mean_absolute_difference_in_changes_between_members_as_percent_of_their_mean_size": 3.9}, "HSE06-D3(BJ) against r²SCAN+rVV10": {"on_each_member's_sign": {"agree": 2, "disagree": 0}, "on_each_pair's_order": {"agree": 1, "disagree": 0}, "mean_difference": -0.06, "mean_absolute_difference_as_percent_of_the_mean_size": 5.5, "mean_absolute_difference_in_changes_between_members_as_percent_of_their_mean_size": 22.0}, "ωB97M-V against r²SCAN+rVV10": {"on_each_member's_sign": {"agree": 2, "disagree": 0}, "on_each_pair's_order": {"agree": 1, "disagree": 0}, "mean_difference": 0.06, "mean_absolute_difference_as_percent_of_the_mean_size": 2.4, "mean_absolute_difference_in_changes_between_members_as_percent_of_their_mean_size": 3.1}}}]}